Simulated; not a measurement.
{"formula": "MgInGaO4", "space_group": "R3m", "property": "effective masses", "method": {"name": "r²SCAN without spin–orbit coupling or phonons, as the bare bands' conductivity masses, averaged over each edge's carriers at 300 K", "program": "The DFT code and BoltzTraP2 26.3.1", "known_error": "We have no test on bands as narrow as its holes', whose masses depend strongly on the functional, and whose real carriers often hop as small polarons, while in our tests the electrons' masses of 12 semiconductors were 8% off HSE06's."}, "notes": ["A carrier's mass is the harmonic mean over directions.", "The distance to the next band is the least at one k-point, among the states within 0.1 eV of the edge.", "Coordinates of k are in the reciprocal axes of the conventional cell.", "The remaining notes are on the crystal's structure and ground state.", "The gap in r²SCAN is typically 20 to 30% too narrow, by our tests."], "caution": "Some of these results are doubtful; see the notes after them.", "structure": {"cell": {"a": 3.337, "c": 25.276}, "sites": [["Mg", "3a", 0, 0, 0], ["In", "3a", 0, 0, 0.2136], ["Ga", "3a", 0, 0, 0.4279], ["O", "3a", 0, 0, 0.0917], ["O", "3a", 0, 0, 0.3507], ["O", "3a", 0, 0, 0.504], ["O", "3a", 0, 0, 0.9212]], "relaxed_in": "r²SCAN", "starting_structure": "a calculated one, made by putting other elements into a structure from the Materials Project or the Crystallography Open Database and relaxing it with the learned potential PET-OMat"}, "values": {"electron_mass_mₑ": 0.28, "electron_masses_by_direction_mₑ": {"in the ab plane": 0.28, "along c": 0.29}, "electron_density_of_states_mass_mₑ": 0.27, "effective_density_of_conduction_states_at_300_K_per_cm3": 3.6e+18, "conduction_bottom_at": "Γ", "distance_to_the_next_conduction_band_eV": 2.75, "hole_mass_mₑ": 4.1, "hole_masses_by_direction_mₑ": {"in the ab plane": 4.1, "along c": 4.2}, "hole_density_of_states_mass_mₑ": 19, "effective_density_of_valence_states_at_300_K_per_cm3": 2e+21, "valence_top_at": "near k = (0.12, 0.12, 0)", "distance_to_the_next_valence_band_eV": 0.0}, "ground_state": {"method": "r²SCAN", "program": "dft", "energy_above_hull_meV_per_atom": 30, "magnetic_order": "none"}, "notes_on_the_results": {"notes": ["HSE06 puts the valence top at zone-boundary point k = (0, 0.5, 1), so the holes' masses may differ from these."]}, "run_times": {"this_property": ["r²SCAN single point with band energies, 6 runs (7 atoms, 121 k-points): from 6 s (bands at 1 k-point) to 21 s (bands at 300 k-points) on 4 vCPUs (AMD EPYC), summing to 90 s.", "BoltzTraP2, band interpolation and Boltzmann transport (7 atoms, 4 bands, 597 irreducible k-points): 8 s on 4 vCPUs (AMD EPYC).", "Together these used 6.5 vCPU-minutes."]}}